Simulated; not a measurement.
{"series": "Guests on W's site in WS2 (P6_3/mmc)", "what_changes": "the guest", "about": "These values are gathered from the members' own records, and the series may have further members that aren't given here. A pair of members is compared in the methods that have both. The methods disagree on it if two put it in opposite orders, each by more than any stated margin, and it's otherwise too close to tell if one is within that margin. Signs are counted likewise. A percentage is null where the mean size is within the margin. Agreement between methods doesn't show that they're right.", "quantities": [{"quantity": "the donor level, at which it stops being positive, in eV below the conduction-band bottom", "methods_and_checks": ["Each member is one guest atom in a supercell at one k-point, corrected for the cell's size, and usually by a larger cell in r²SCAN, which in narrow gaps has four. With VASP its structures were searched for in PBEsol and relaxed in r²SCAN, with rVV10 where that is named. The hybrids HSE06 and DD-RSH-CAM, in our DFT code, start mainly from those and from each other's, and r²SCAN's levels are set against HSE06's band edges, so the three aren't independent. Spin–orbit coupling is left out. Where an element has several sites, members may be on different ones. A value that isn't settled is left out, and the members' own records have further doubts. On 104 measured levels r²SCAN was 14% of the gap off on average, which passed our mark. It missed on 3d metals on a site and in Ge. On 105 measured levels HSE06 was 13% of the gap off on average, which passed our mark. It missed on 3d metals on a site, on interstitials and in Ge. On 98 measured levels DD-RSH-CAM was 16% of the gap off on average, which passed our mark. It missed on 3d metals on a site, on interstitials, in Ge, on single acceptors, on interstitial hydrogen and on 3d metals. The tests of the method as it's run here weren't blind: the calculation, and our rules for which values count, were refined after results on those cases had been seen, though nothing was fitted to them. In earlier blind tests against measurement, all three passed our mark on hydrogen and missed it on single donors, and r²SCAN passed it on 3d metals and missed it on single acceptors. A level in the gap is never negative, so the tally of signs says nothing here."], "members": [{"member": "Li", "note": "None was found in each method."}, {"member": "Be", "note": "None is counted, though there may be one, in each method."}, {"member": "B", "note": "None was found in each method."}, {"member": "C", "note": "None was found in each method."}, {"member": "Na", "note": "None was found in each method."}, {"member": "Mg", "note": "None is counted, though there may be one, in each method."}, {"member": "Al", "note": "None was found in each method."}, {"member": "Si", "note": "None was found in each method."}, {"member": "P", "note": "None is counted, though there may be one, in each method."}, {"member": "K", "note": "None was found in each method."}, {"member": "Ca", "note": "None is counted, though there may be one, in each method."}, {"member": "Sc", "note": "None was found in each method."}, {"member": "Ti", "note": "None was found in each method."}, {"member": "V", "note": "None was found in each method."}, {"member": "Cr", "note": "None was found in each method."}, {"member": "Mn", "note": "None was found in DD-RSH-CAM.", "r²SCAN+rVV10": 1.26, "HSE06": 1.53}, {"member": "Fe", "note": "None is counted, though there may be one, in HSE06 and DD-RSH-CAM.", "r²SCAN+rVV10": 1.43}, {"member": "Co", "note": "None was found in HSE06 and DD-RSH-CAM. It was also given starting structures that our other runs suggested, which other members may have lacked.", "r²SCAN+rVV10": 1.47}, {"member": "Ni", "note": "None was found in HSE06 and DD-RSH-CAM.", "r²SCAN+rVV10": 1.51}, {"member": "Cu", "note": "None was found in each method."}, {"member": "Zn", "note": "None is counted, though there may be one, in each method."}, {"member": "Ga", "note": "None was found in each method."}, {"member": "Ge", "note": "None was found in each method."}, {"member": "As", "note": "None was found in each method."}, {"member": "Sr", "note": "None is counted, though there may be one, in each method."}, {"member": "Y", "note": "None was found in each method."}, {"member": "Zr", "note": "None was found in HSE06 and DD-RSH-CAM. None is counted, though there may be one, in r²SCAN+rVV10."}, {"member": "Nb", "note": "None was found in each method."}, {"member": "Mo", "note": "None was found in each method."}, {"member": "Ru", "r²SCAN+rVV10": 1.02, "HSE06": 1.2, "DD-RSH-CAM": 1.19}, {"member": "Rh", "r²SCAN+rVV10": 1.32, "HSE06": 1.46, "DD-RSH-CAM": 1.46}, {"member": "Pd", "r²SCAN+rVV10": 1.43, "HSE06": 1.53, "DD-RSH-CAM": 1.52}, {"member": "Ag", "r²SCAN+rVV10": 1.36, "HSE06": 1.47, "DD-RSH-CAM": 1.47}, {"member": "Cd", "note": "None was found in each method."}, {"member": "In", "note": "None was found in each method."}, {"member": "Sn", "note": "None was found in each method."}, {"member": "Sb", "note": "None was found in each method."}, {"member": "Ba", "note": "None was found in HSE06 and DD-RSH-CAM.", "r²SCAN+rVV10": 1.5}, {"member": "La", "note": "None was found in each method."}, {"member": "Ce", "note": "None was found in each method."}, {"member": "Gd", "note": "None was found in each method. Its 4f electrons are held in the core."}, {"member": "Er", "note": "None was found in each method. Its 4f electrons are held in the core."}, {"member": "Hf", "note": "None was found in each method."}, {"member": "Ta", "note": "None was found in each method."}, {"member": "Re", "r²SCAN+rVV10": 0.44, "HSE06": 0.55, "DD-RSH-CAM": 0.55}, {"member": "Ir", "r²SCAN+rVV10": 1.15, "HSE06": 1.22, "DD-RSH-CAM": 1.26}, {"member": "Au", "r²SCAN+rVV10": 1.26, "HSE06": 1.35, "DD-RSH-CAM": 1.27}, {"member": "Pb", "note": "None was found in HSE06 and DD-RSH-CAM.", "r²SCAN+rVV10": 1.55}, {"member": "Bi", "note": "None was found in each method."}], "agreement": {"margin": 0.05, "all methods": {"on_each_member's_sign": {"agree": 8, "disagree": 0}, "on_each_pair's_order": {"agree": 20, "disagree": 2, "too_close_to_tell": 6}}, "HSE06 against r²SCAN+rVV10": {"on_each_member's_sign": {"agree": 8, "disagree": 0}, "on_each_pair's_order": {"agree": 22, "disagree": 2, "too_close_to_tell": 4}, "mean_difference": 0.134, "mean_absolute_difference_as_percent_of_the_mean_size": 11.6, "mean_absolute_difference_in_changes_between_members_as_percent_of_their_mean_size": 21.6}, "DD-RSH-CAM against r²SCAN+rVV10": {"on_each_member's_sign": {"agree": 7, "disagree": 0}, "on_each_pair's_order": {"agree": 18, "disagree": 0, "too_close_to_tell": 3}, "mean_difference": 0.106, "mean_absolute_difference_as_percent_of_the_mean_size": 9.3, "mean_absolute_difference_in_changes_between_members_as_percent_of_their_mean_size": 15.2}}}, {"quantity": "the acceptor level, at which it turns negative, in eV above the valence-band top", "methods_and_checks": ["Each member is one guest atom in a supercell at one k-point, corrected for the cell's size, and usually by a larger cell in r²SCAN, which in narrow gaps has four. With VASP its structures were searched for in PBEsol and relaxed in r²SCAN, with rVV10 where that is named. The hybrids HSE06 and DD-RSH-CAM, in our DFT code, start mainly from those and from each other's, and r²SCAN's levels are set against HSE06's band edges, so the three aren't independent. Spin–orbit coupling is left out. Where an element has several sites, members may be on different ones. A value that isn't settled is left out, and the members' own records have further doubts. On 104 measured levels r²SCAN was 14% of the gap off on average, which passed our mark. It missed on 3d metals on a site and in Ge. On 105 measured levels HSE06 was 13% of the gap off on average, which passed our mark. It missed on 3d metals on a site, on interstitials and in Ge. On 98 measured levels DD-RSH-CAM was 16% of the gap off on average, which passed our mark. It missed on 3d metals on a site, on interstitials, in Ge, on single acceptors, on interstitial hydrogen and on 3d metals. The tests of the method as it's run here weren't blind: the calculation, and our rules for which values count, were refined after results on those cases had been seen, though nothing was fitted to them. In earlier blind tests against measurement, all three passed our mark on hydrogen and missed it on single donors, and r²SCAN passed it on 3d metals and missed it on single acceptors. A level in the gap is never negative, so the tally of signs says nothing here."], "members": [{"member": "Li", "r²SCAN+rVV10": 0.3, "HSE06": 0.15, "DD-RSH-CAM": 0.21}, {"member": "Be", "r²SCAN+rVV10": 0.38, "HSE06": 0.27, "DD-RSH-CAM": 0.29}, {"member": "B", "r²SCAN+rVV10": 0.4, "HSE06": 0.25, "DD-RSH-CAM": 0.32}, {"member": "C", "r²SCAN+rVV10": 0.6, "HSE06": 0.45, "DD-RSH-CAM": 0.5}, {"member": "Na", "r²SCAN+rVV10": 0.27, "HSE06": 0.13, "DD-RSH-CAM": 0.19}, {"member": "Mg", "r²SCAN+rVV10": 0.33, "HSE06": 0.2, "DD-RSH-CAM": 0.26}, {"member": "Al", "r²SCAN+rVV10": 0.33, "HSE06": 0.25, "DD-RSH-CAM": 0.29}, {"member": "Si", "r²SCAN+rVV10": 0.45, "HSE06": 0.26, "DD-RSH-CAM": 0.3}, {"member": "P", "r²SCAN+rVV10": 0.34, "HSE06": 0.21, "DD-RSH-CAM": 0.27}, {"member": "K", "r²SCAN+rVV10": 0.34, "HSE06": 0.21, "DD-RSH-CAM": 0.28}, {"member": "Ca", "r²SCAN+rVV10": 0.24, "HSE06": 0.09, "DD-RSH-CAM": 0.15}, {"member": "Sc", "note": "A hydrogen-like model gives it in each method.", "r²SCAN+rVV10": 0.09, "HSE06": 0.09, "DD-RSH-CAM": 0.09}, {"member": "Ti", "r²SCAN+rVV10": 0.3, "HSE06": 0.15, "DD-RSH-CAM": 0.21}, {"member": "V", "note": "A hydrogen-like model gives it in r²SCAN+rVV10 and HSE06.", "r²SCAN+rVV10": 0.09, "HSE06": 0.09, "DD-RSH-CAM": 0.21}, {"member": "Cr", "r²SCAN+rVV10": 1.1, "HSE06": 0.81, "DD-RSH-CAM": 0.75}, {"member": "Mn", "note": "It isn't settled in HSE06.", "r²SCAN+rVV10": 0.85, "DD-RSH-CAM": 0.45}, {"member": "Fe", "r²SCAN+rVV10": 0.65, "HSE06": 0.42, "DD-RSH-CAM": 0.41}, {"member": "Co", "note": "It was also given starting structures that our other runs suggested, which other members may have lacked.", "r²SCAN+rVV10": 0.42, "HSE06": 0.26, "DD-RSH-CAM": 0.23}, {"member": "Ni", "r²SCAN+rVV10": 0.65, "HSE06": 0.5, "DD-RSH-CAM": 0.4}, {"member": "Cu", "r²SCAN+rVV10": 0.62, "HSE06": 0.54, "DD-RSH-CAM": 0.49}, {"member": "Zn", "r²SCAN+rVV10": 0.33, "HSE06": 0.17, "DD-RSH-CAM": 0.22}, {"member": "Ga", "r²SCAN+rVV10": 0.5, "HSE06": 0.39, "DD-RSH-CAM": 0.43}, {"member": "Ge", "r²SCAN+rVV10": 0.31, "HSE06": 0.17, "DD-RSH-CAM": 0.22}, {"member": "As", "r²SCAN+rVV10": 0.37, "HSE06": 0.25, "DD-RSH-CAM": 0.3}, {"member": "Sr", "note": "It isn't settled in HSE06.", "r²SCAN+rVV10": 0.13, "DD-RSH-CAM": 0.04}, {"member": "Y", "note": "A hydrogen-like model gives it in each method.", "r²SCAN+rVV10": 0.09, "HSE06": 0.09, "DD-RSH-CAM": 0.09}, {"member": "Zr", "note": "It isn't settled in r²SCAN+rVV10.", "HSE06": 0.13, "DD-RSH-CAM": 0.19}, {"member": "Nb", "note": "A hydrogen-like model gives it in each method.", "r²SCAN+rVV10": 0.09, "HSE06": 0.09, "DD-RSH-CAM": 0.09}, {"member": "Mo", "note": "None was found in each method."}, {"member": "Ru", "r²SCAN+rVV10": 1.3, "HSE06": 1.2, "DD-RSH-CAM": 1.2}, {"member": "Rh", "r²SCAN+rVV10": 0.76, "HSE06": 0.63, "DD-RSH-CAM": 0.67}, {"member": "Pd", "r²SCAN+rVV10": 0.69, "HSE06": 0.57, "DD-RSH-CAM": 0.6}, {"member": "Ag", "r²SCAN+rVV10": 0.53, "HSE06": 0.39, "DD-RSH-CAM": 0.44}, {"member": "Cd", "r²SCAN+rVV10": 0.38, "HSE06": 0.24, "DD-RSH-CAM": 0.29}, {"member": "In", "r²SCAN+rVV10": 0.42, "HSE06": 0.32, "DD-RSH-CAM": 0.36}, {"member": "Sn", "r²SCAN+rVV10": 0.4, "HSE06": 0.27, "DD-RSH-CAM": 0.32}, {"member": "Sb", "r²SCAN+rVV10": 0.28, "HSE06": 0.15, "DD-RSH-CAM": 0.21}, {"member": "Ba", "r²SCAN+rVV10": 0.4, "HSE06": 0.24, "DD-RSH-CAM": 0.3}, {"member": "La", "r²SCAN+rVV10": 0.37, "HSE06": 0.25, "DD-RSH-CAM": 0.29}, {"member": "Ce", "r²SCAN+rVV10": 0.29, "HSE06": 0.11, "DD-RSH-CAM": 0.16}, {"member": "Gd", "note": "A hydrogen-like model gives it in each method. Its 4f electrons are held in the core.", "r²SCAN+rVV10": 0.09, "HSE06": 0.09, "DD-RSH-CAM": 0.09}, {"member": "Er", "note": "A hydrogen-like model gives it in each method. Its 4f electrons are held in the core.", "r²SCAN+rVV10": 0.09, "HSE06": 0.09, "DD-RSH-CAM": 0.09}, {"member": "Hf", "r²SCAN+rVV10": 0.29, "HSE06": 0.13, "DD-RSH-CAM": 0.19}, {"member": "Ta", "note": "A hydrogen-like model gives it in r²SCAN+rVV10 and HSE06. A spread carrier makes it less sure in DD-RSH-CAM.", "r²SCAN+rVV10": 0.09, "HSE06": 0.09, "DD-RSH-CAM": 0.1}, {"member": "Re", "r²SCAN+rVV10": 1.47, "HSE06": 1.37, "DD-RSH-CAM": 1.43}, {"member": "Ir", "r²SCAN+rVV10": 0.78, "HSE06": 0.64, "DD-RSH-CAM": 0.69}, {"member": "Au", "r²SCAN+rVV10": 0.59, "HSE06": 0.42, "DD-RSH-CAM": 0.41}, {"member": "Pb", "r²SCAN+rVV10": 0.34, "HSE06": 0.22, "DD-RSH-CAM": 0.28}, {"member": "Bi", "r²SCAN+rVV10": 0.3, "HSE06": 0.18, "DD-RSH-CAM": 0.24}], "agreement": {"margin": 0.05, "all methods": {"on_each_member's_sign": {"agree": 47, "disagree": 0, "too_close_to_tell": 1}, "on_each_pair's_order": {"agree": 817, "disagree": 5, "too_close_to_tell": 304}}, "r²SCAN+rVV10 against DD-RSH-CAM": {"on_each_member's_sign": {"agree": 46, "disagree": 0, "too_close_to_tell": 1}, "on_each_pair's_order": {"agree": 815, "disagree": 5, "too_close_to_tell": 261}, "mean_difference": 0.0932, "mean_absolute_difference_as_percent_of_the_mean_size": 28.9, "mean_absolute_difference_in_changes_between_members_as_percent_of_their_mean_size": 33.3}, "HSE06 against DD-RSH-CAM": {"on_each_member's_sign": {"agree": 46, "disagree": 0}, "on_each_pair's_order": {"agree": 783, "disagree": 0, "too_close_to_tell": 252}, "mean_difference": -0.0333, "mean_absolute_difference_as_percent_of_the_mean_size": 13.0, "mean_absolute_difference_in_changes_between_members_as_percent_of_their_mean_size": 16.5}}}, {"quantity": "formation energy from the elements at 0 K, with the Fermi level in mid-gap, in eV", "methods_and_checks": ["The guest comes from its element at 0 K, and any atom that it replaces returns to its own, so no compound limits their chemical potentials. The Fermi level is in the middle of HSE06's gap, and each method has its own lowest charge there. The elements have r²SCAN's structures and magnetic orders in each method, but for weak moments and moves worth under 0.05 eV, and any change that r²SCAN found in a larger supercell is added in each. Unless it's noted otherwise, the r²SCAN and rev-vdW-DF2 values are VASP's, shifted by our DFT code's difference from it on single points in r²SCAN. The HSE06 value comes from the same code and supercells as its levels, with no dispersion forces. The rev-vdW-DF2 value comes from single points in VASP on r²SCAN's structures and spins, at each charge within 0.5 eV of the lowest in r²SCAN. HSE06's and rev-vdW-DF2's formation energies haven't been checked against measurements."], "members": [{"member": "Li", "note": "The charge in mid-gap is −1 in r²SCAN+rVV10, −2 in HSE06, −1 in rev-vdW-DF2. HSE06's value rests on elemental W, and a hybrid is poorly suited to a metal with partly filled d bands.", "r²SCAN+rVV10": 3.53, "HSE06": 3.86, "rev-vdW-DF2": 3.44}, {"member": "Be", "note": "HSE06's value rests on elemental W, and a hybrid is poorly suited to a metal with partly filled d bands.", "r²SCAN+rVV10": 4.12, "HSE06": 4.32, "rev-vdW-DF2": 3.94}, {"member": "B", "note": "HSE06's value rests on elemental W, and a hybrid is poorly suited to a metal with partly filled d bands.", "r²SCAN+rVV10": 5.01, "HSE06": 5.11, "rev-vdW-DF2": 4.8}, {"member": "C", "note": "HSE06's value rests on elemental W, and a hybrid is poorly suited to a metal with partly filled d bands.", "r²SCAN+rVV10": 7.75, "HSE06": 7.89, "rev-vdW-DF2": 7.45}, {"member": "Na", "note": "The charge in mid-gap is −1 in r²SCAN+rVV10, −2 in HSE06, −1 in rev-vdW-DF2. HSE06's value rests on elemental W, and a hybrid is poorly suited to a metal with partly filled d bands.", "r²SCAN+rVV10": 4.52, "HSE06": 5.02, "rev-vdW-DF2": 4.61}, {"member": "Mg", "note": "The charge in mid-gap is −1 in r²SCAN+rVV10, −2 in HSE06, −2 in rev-vdW-DF2. HSE06's value rests on elemental W, and a hybrid is poorly suited to a metal with partly filled d bands.", "r²SCAN+rVV10": 2.65, "HSE06": 2.87, "rev-vdW-DF2": 2.66}, {"member": "Al", "note": "The charge in mid-gap is −1 in r²SCAN+rVV10, −2 in HSE06, −1 in rev-vdW-DF2. HSE06's value rests on elemental W, and a hybrid is poorly suited to a metal with partly filled d bands.", "r²SCAN+rVV10": 2.54, "HSE06": 2.53, "rev-vdW-DF2": 2.48}, {"member": "Si", "note": "HSE06's value rests on elemental W, and a hybrid is poorly suited to a metal with partly filled d bands.", "r²SCAN+rVV10": 3.79, "HSE06": 3.64, "rev-vdW-DF2": 3.64}, {"member": "P", "note": "HSE06's value rests on elemental W, and a hybrid is poorly suited to a metal with partly filled d bands.", "r²SCAN+rVV10": 4.88, "HSE06": 5.0, "rev-vdW-DF2": 4.57}, {"member": "K", "note": "HSE06's value rests on elemental W, and a hybrid is poorly suited to a metal with partly filled d bands.", "r²SCAN+rVV10": 6.48, "HSE06": 7.03, "rev-vdW-DF2": 6.27}, {"member": "Ca", "note": "HSE06's value rests on elemental W, and a hybrid is poorly suited to a metal with partly filled d bands.", "r²SCAN+rVV10": 1.91, "HSE06": 2.3, "rev-vdW-DF2": 1.81}, {"member": "Sc", "note": "The charge in mid-gap is −1 in r²SCAN+rVV10, −2 in HSE06, −1 in rev-vdW-DF2. HSE06's value rests on elemental Sc and W, and a hybrid is poorly suited to a metal with partly filled d bands.", "r²SCAN+rVV10": -0.81, "HSE06": -0.72, "rev-vdW-DF2": -0.7}, {"member": "Ti", "note": "HSE06's value rests on elemental Ti and W, and a hybrid is poorly suited to a metal with partly filled d bands.", "r²SCAN+rVV10": -1.47, "HSE06": -1.57, "rev-vdW-DF2": -1.33}, {"member": "V", "note": "HSE06's value rests on elemental V and W, and a hybrid is poorly suited to a metal with partly filled d bands.", "r²SCAN+rVV10": -0.9, "HSE06": -0.98, "rev-vdW-DF2": -0.82}, {"member": "Cr", "note": "HSE06's value rests on elemental Cr and W, and a hybrid is poorly suited to a magnetic metal.", "r²SCAN+rVV10": 0.9, "HSE06": 1.55, "rev-vdW-DF2": 0.47}, {"member": "Mn", "r²SCAN+rVV10": 1.99, "rev-vdW-DF2": 1.59}, {"member": "Fe", "note": "HSE06's value rests on elemental Fe and W, and a hybrid is poorly suited to a magnetic metal.", "r²SCAN+rVV10": 3.21, "HSE06": 3.12, "rev-vdW-DF2": 2.96}, {"member": "Co", "note": "HSE06's value rests on elemental Co and W, and a hybrid is poorly suited to a magnetic metal. It was also given starting structures that our other runs suggested, which other members may have lacked.", "r²SCAN+rVV10": 3.61, "HSE06": 3.48, "rev-vdW-DF2": 3.71}, {"member": "Ni", "note": "HSE06's value rests on elemental Ni and W, and a hybrid is poorly suited to a magnetic metal.", "r²SCAN+rVV10": 4.31, "HSE06": 4.38, "rev-vdW-DF2": 4.23}, {"member": "Cu", "note": "HSE06's value rests on elemental W, and a hybrid is poorly suited to a metal with partly filled d bands.", "r²SCAN+rVV10": 5.5, "HSE06": 5.81, "rev-vdW-DF2": 5.32}, {"member": "Zn", "note": "HSE06's value rests on elemental W, and a hybrid is poorly suited to a metal with partly filled d bands.", "r²SCAN+rVV10": 4.6, "HSE06": 4.8, "rev-vdW-DF2": 4.57}, {"member": "Ga", "note": "The charge in mid-gap is −1 in r²SCAN+rVV10, −2 in HSE06, −1 in rev-vdW-DF2. HSE06's value rests on elemental W, and a hybrid is poorly suited to a metal with partly filled d bands.", "r²SCAN+rVV10": 4.32, "HSE06": 4.35, "rev-vdW-DF2": 4.27}, {"member": "Ge", "note": "HSE06's value rests on elemental W, and a hybrid is poorly suited to a metal with partly filled d bands.", "r²SCAN+rVV10": 4.87, "HSE06": 4.79, "rev-vdW-DF2": 4.6}, {"member": "As", "note": "HSE06's value rests on elemental W, and a hybrid is poorly suited to a metal with partly filled d bands.", "r²SCAN+rVV10": 5.17, "HSE06": 5.28, "rev-vdW-DF2": 4.8}, {"member": "Sr", "note": "HSE06's value rests on elemental W, and a hybrid is poorly suited to a metal with partly filled d bands.", "r²SCAN+rVV10": 3.35, "HSE06": 3.68, "rev-vdW-DF2": 3.2}, {"member": "Y", "note": "The charge in mid-gap is −1 in r²SCAN+rVV10, −2 in HSE06, −1 in rev-vdW-DF2. HSE06's value rests on elemental W and Y, and a hybrid is poorly suited to a metal with partly filled d bands.", "r²SCAN+rVV10": -0.09, "HSE06": -0.01, "rev-vdW-DF2": -0.02}, {"member": "Zr", "note": "HSE06's value rests on elemental W and Zr, and a hybrid is poorly suited to a metal with partly filled d bands.", "r²SCAN+rVV10": -1.68, "HSE06": -1.79, "rev-vdW-DF2": -1.49}, {"member": "Nb", "note": "HSE06's value rests on elemental Nb and W, and a hybrid is poorly suited to a metal with partly filled d bands.", "r²SCAN+rVV10": -1.57, "HSE06": -1.71, "rev-vdW-DF2": -1.41}, {"member": "Mo", "note": "HSE06's value rests on elemental Mo and W, and a hybrid is poorly suited to a metal with partly filled d bands.", "r²SCAN+rVV10": -0.25, "HSE06": -0.21, "rev-vdW-DF2": -0.23}, {"member": "Ru", "note": "HSE06's value rests on elemental Ru and W, and a hybrid is poorly suited to a metal with partly filled d bands.", "r²SCAN+rVV10": 2.92, "HSE06": 2.73, "rev-vdW-DF2": 2.87}, {"member": "Rh", "note": "HSE06's value rests on elemental Rh and W, and a hybrid is poorly suited to a metal with partly filled d bands.", "r²SCAN+rVV10": 3.75, "HSE06": 3.51, "rev-vdW-DF2": 3.68}, {"member": "Pd", "note": "HSE06's value rests on elemental Pd and W, and a hybrid is poorly suited to a metal with partly filled d bands.", "r²SCAN+rVV10": 4.84, "HSE06": 4.83, "rev-vdW-DF2": 4.72}, {"member": "Ag", "note": "HSE06's value rests on elemental W, and a hybrid is poorly suited to a metal with partly filled d bands.", "r²SCAN+rVV10": 6.41, "HSE06": 6.79, "rev-vdW-DF2": 6.14}, {"member": "Cd", "note": "HSE06's value rests on elemental W, and a hybrid is poorly suited to a metal with partly filled d bands.", "r²SCAN+rVV10": 5.32, "HSE06": 5.7, "rev-vdW-DF2": 5.29}, {"member": "In", "note": "HSE06's value rests on elemental W, and a hybrid is poorly suited to a metal with partly filled d bands.", "r²SCAN+rVV10": 4.64, "HSE06": 4.99, "rev-vdW-DF2": 4.74}, {"member": "Sn", "note": "The charge in mid-gap is −1 in r²SCAN+rVV10, −2 in HSE06, −1 in rev-vdW-DF2. HSE06's value rests on elemental W, and a hybrid is poorly suited to a metal with partly filled d bands.", "r²SCAN+rVV10": 4.87, "HSE06": 5.07, "rev-vdW-DF2": 4.82}, {"member": "Sb", "note": "HSE06's value rests on elemental W, and a hybrid is poorly suited to a metal with partly filled d bands.", "r²SCAN+rVV10": 5.37, "HSE06": 5.46, "rev-vdW-DF2": 5.18}, {"member": "Ba", "note": "HSE06's value rests on elemental W, and a hybrid is poorly suited to a metal with partly filled d bands.", "r²SCAN+rVV10": 5.26, "HSE06": 5.68, "rev-vdW-DF2": 4.98}, {"member": "La", "note": "HSE06's value rests on elemental La and W, and a hybrid is poorly suited to a metal with partly filled d bands.", "r²SCAN+rVV10": 1.7, "HSE06": 1.71, "rev-vdW-DF2": 1.7}, {"member": "Ce", "note": "HSE06's value rests on elemental Ce and W, and a hybrid is poorly suited to a metal with partly filled d bands.", "r²SCAN+rVV10": 0.2, "HSE06": -0.41, "rev-vdW-DF2": 0.39}, {"member": "Gd", "note": "The charge in mid-gap is −1 in r²SCAN+rVV10, −2 in HSE06, −1 in rev-vdW-DF2. HSE06's value rests on elemental W, and a hybrid is poorly suited to a metal with partly filled d bands. The 4f electrons of Gd are held in the core, in the metal too, which may move all these values alike by some tenths of an eV. Its 4f electrons are held in the core.", "r²SCAN+rVV10": 0.21, "HSE06": 0.37, "rev-vdW-DF2": 0.36}, {"member": "Er", "note": "The charge in mid-gap is −1 in r²SCAN+rVV10, −2 in HSE06, −1 in rev-vdW-DF2. HSE06's value rests on elemental W, and a hybrid is poorly suited to a metal with partly filled d bands. The 4f electrons of Er are held in the core, in the metal too, which may move all these values alike by some tenths of an eV. Its 4f electrons are held in the core.", "r²SCAN+rVV10": -0.2, "HSE06": 0.01, "rev-vdW-DF2": -0.01}, {"member": "Hf", "note": "HSE06's value rests on elemental Hf and W, and a hybrid is poorly suited to a metal with partly filled d bands.", "r²SCAN+rVV10": -1.6, "HSE06": -1.64, "rev-vdW-DF2": -1.37}, {"member": "Ta", "note": "HSE06's value rests on elemental Ta and W, and a hybrid is poorly suited to a metal with partly filled d bands.", "r²SCAN+rVV10": -1.5, "HSE06": -1.65, "rev-vdW-DF2": -1.34}, {"member": "Re", "note": "HSE06's value rests on elemental Re and W, and a hybrid is poorly suited to a metal with partly filled d bands.", "r²SCAN+rVV10": 1.55, "HSE06": 1.57, "rev-vdW-DF2": 1.54}, {"member": "Ir", "note": "HSE06's value rests on elemental Ir and W, and a hybrid is poorly suited to a metal with partly filled d bands.", "r²SCAN+rVV10": 4.21, "HSE06": 4.0, "rev-vdW-DF2": 4.14}, {"member": "Au", "note": "HSE06's value rests on elemental W, and a hybrid is poorly suited to a metal with partly filled d bands.", "r²SCAN+rVV10": 6.82, "HSE06": 7.09, "rev-vdW-DF2": 6.49}, {"member": "Pb", "note": "The charge in mid-gap is −1 in r²SCAN+rVV10, −2 in HSE06, −1 in rev-vdW-DF2. HSE06's value rests on elemental W, and a hybrid is poorly suited to a metal with partly filled d bands.", "r²SCAN+rVV10": 6.48, "HSE06": 6.74, "rev-vdW-DF2": 6.36}, {"member": "Bi", "note": "HSE06's value rests on elemental W, and a hybrid is poorly suited to a metal with partly filled d bands.", "r²SCAN+rVV10": 5.95, "HSE06": 6.15, "rev-vdW-DF2": 5.64}], "agreement": {"margin": 0.1, "all methods": {"on_each_member's_sign": {"agree": 46, "disagree": 1, "too_close_to_tell": 2}, "on_each_pair's_order": {"agree": 1103, "disagree": 18, "too_close_to_tell": 55}}, "rev-vdW-DF2 against r²SCAN+rVV10": {"on_each_member's_sign": {"agree": 47, "disagree": 0, "too_close_to_tell": 2}, "on_each_pair's_order": {"agree": 1122, "disagree": 3, "too_close_to_tell": 51}, "mean_difference": -0.0761, "mean_absolute_difference_as_percent_of_the_mean_size": 4.5, "mean_absolute_difference_in_changes_between_members_as_percent_of_their_mean_size": 6.8}, "HSE06 against r²SCAN+rVV10": {"on_each_member's_sign": {"agree": 45, "disagree": 1, "too_close_to_tell": 2}, "on_each_pair's_order": {"agree": 1069, "disagree": 13, "too_close_to_tell": 46}, "mean_difference": 0.106, "mean_absolute_difference_as_percent_of_the_mean_size": 5.8, "mean_absolute_difference_in_changes_between_members_as_percent_of_their_mean_size": 8.8}}}, {"quantity": "its charge with the Fermi level in mid-gap", "methods_and_checks": ["Each member is one guest atom in a supercell at one k-point, corrected for the cell's size, and usually by a larger cell in r²SCAN, which in narrow gaps has four. With VASP its structures were searched for in PBEsol and relaxed in r²SCAN, with rVV10 where that is named. The hybrids HSE06 and DD-RSH-CAM, in our DFT code, start mainly from those and from each other's, and r²SCAN's levels are set against HSE06's band edges, so the three aren't independent. Spin–orbit coupling is left out. Where an element has several sites, members may be on different ones. A value that isn't settled is left out, and the members' own records have further doubts. On 104 measured levels r²SCAN was 14% of the gap off on average, which passed our mark. It missed on 3d metals on a site and in Ge. On 105 measured levels HSE06 was 13% of the gap off on average, which passed our mark. It missed on 3d metals on a site, on interstitials and in Ge. On 98 measured levels DD-RSH-CAM was 16% of the gap off on average, which passed our mark. It missed on 3d metals on a site, on interstitials, in Ge, on single acceptors, on interstitial hydrogen and on 3d metals. The tests of the method as it's run here weren't blind: the calculation, and our rules for which values count, were refined after results on those cases had been seen, though nothing was fitted to them. In earlier blind tests against measurement, all three passed our mark on hydrogen and missed it on single donors, and r²SCAN passed it on 3d metals and missed it on single acceptors. In the tallies, a charge of 0 or two equal charges count as too close to tell."], "members": [{"member": "Li", "r²SCAN+rVV10": -1.0, "HSE06": -2.0, "DD-RSH-CAM": -1.0}, {"member": "Be", "r²SCAN+rVV10": -1.0, "HSE06": -1.0, "DD-RSH-CAM": -1.0}, {"member": "B", "r²SCAN+rVV10": -1.0, "HSE06": -1.0, "DD-RSH-CAM": -1.0}, {"member": "C", "r²SCAN+rVV10": -1.0, "HSE06": -1.0, "DD-RSH-CAM": -1.0}, {"member": "Na", "r²SCAN+rVV10": -1.0, "HSE06": -2.0, "DD-RSH-CAM": -2.0}, {"member": "Mg", "r²SCAN+rVV10": -1.0, "HSE06": -2.0, "DD-RSH-CAM": -2.0}, {"member": "Al", "r²SCAN+rVV10": -1.0, "HSE06": -2.0, "DD-RSH-CAM": -2.0}, {"member": "Si", "r²SCAN+rVV10": -2.0, "HSE06": -2.0, "DD-RSH-CAM": -2.0}, {"member": "P", "r²SCAN+rVV10": -1.0, "HSE06": -1.0, "DD-RSH-CAM": -1.0}, {"member": "K", "r²SCAN+rVV10": -2.0, "HSE06": -2.0, "DD-RSH-CAM": -2.0}, {"member": "Ca", "r²SCAN+rVV10": -2.0, "HSE06": -2.0, "DD-RSH-CAM": -2.0}, {"member": "Sc", "r²SCAN+rVV10": -1.0, "HSE06": -2.0, "DD-RSH-CAM": -2.0}, {"member": "Ti", "r²SCAN+rVV10": -2.0, "HSE06": -2.0, "DD-RSH-CAM": -2.0}, {"member": "V", "r²SCAN+rVV10": -1.0, "HSE06": -1.0, "DD-RSH-CAM": -1.0}, {"member": "Cr", "r²SCAN+rVV10": 0.0, "HSE06": 0.0, "DD-RSH-CAM": -1.0}, {"member": "Mn", "r²SCAN+rVV10": 0.0, "DD-RSH-CAM": -1.0}, {"member": "Fe", "r²SCAN+rVV10": -1.0, "HSE06": -1.0, "DD-RSH-CAM": -1.0}, {"member": "Co", "note": "It was also given starting structures that our other runs suggested, which other members may have lacked.", "r²SCAN+rVV10": -1.0, "HSE06": -1.0, "DD-RSH-CAM": -1.0}, {"member": "Ni", "r²SCAN+rVV10": -1.0, "HSE06": -1.0, "DD-RSH-CAM": -1.0}, {"member": "Cu", "r²SCAN+rVV10": -1.0, "HSE06": -1.0, "DD-RSH-CAM": -1.0}, {"member": "Zn", "r²SCAN+rVV10": -1.0, "HSE06": -1.0, "DD-RSH-CAM": -1.0}, {"member": "Ga", "r²SCAN+rVV10": -1.0, "HSE06": -2.0, "DD-RSH-CAM": -2.0}, {"member": "Ge", "r²SCAN+rVV10": -2.0, "HSE06": -2.0, "DD-RSH-CAM": -2.0}, {"member": "As", "r²SCAN+rVV10": -1.0, "HSE06": -1.0, "DD-RSH-CAM": -1.0}, {"member": "Sr", "r²SCAN+rVV10": -2.0, "HSE06": -2.0, "DD-RSH-CAM": -2.0}, {"member": "Y", "r²SCAN+rVV10": -1.0, "HSE06": -2.0, "DD-RSH-CAM": -2.0}, {"member": "Zr", "r²SCAN+rVV10": -2.0, "HSE06": -2.0, "DD-RSH-CAM": -2.0}, {"member": "Nb", "r²SCAN+rVV10": -1.0, "HSE06": -1.0, "DD-RSH-CAM": -1.0}, {"member": "Mo", "r²SCAN+rVV10": 0.0, "HSE06": 0.0, "DD-RSH-CAM": 0.0}, {"member": "Ru", "r²SCAN+rVV10": 0.0, "HSE06": 0.0, "DD-RSH-CAM": 0.0}, {"member": "Rh", "r²SCAN+rVV10": -1.0, "HSE06": -1.0, "DD-RSH-CAM": -1.0}, {"member": "Pd", "r²SCAN+rVV10": -1.0, "HSE06": -1.0, "DD-RSH-CAM": -1.0}, {"member": "Ag", "r²SCAN+rVV10": -1.0, "HSE06": -1.0, "DD-RSH-CAM": -1.0}, {"member": "Cd", "r²SCAN+rVV10": -1.0, "HSE06": -1.0, "DD-RSH-CAM": -1.0}, {"member": "In", "r²SCAN+rVV10": -1.0, "HSE06": -1.0, "DD-RSH-CAM": -1.0}, {"member": "Sn", "r²SCAN+rVV10": -1.0, "HSE06": -2.0, "DD-RSH-CAM": -1.0}, {"member": "Sb", "r²SCAN+rVV10": -1.0, "HSE06": -1.0, "DD-RSH-CAM": -1.0}, {"member": "Ba", "r²SCAN+rVV10": -1.0, "HSE06": -1.0, "DD-RSH-CAM": -1.0}, {"member": "La", "r²SCAN+rVV10": -2.0, "HSE06": -2.0, "DD-RSH-CAM": -2.0}, {"member": "Ce", "r²SCAN+rVV10": -2.0, "HSE06": -2.0, "DD-RSH-CAM": -2.0}, {"member": "Gd", "note": "Its 4f electrons are held in the core.", "r²SCAN+rVV10": -1.0, "HSE06": -2.0, "DD-RSH-CAM": -2.0}, {"member": "Er", "note": "Its 4f electrons are held in the core.", "r²SCAN+rVV10": -1.0, "HSE06": -2.0, "DD-RSH-CAM": -2.0}, {"member": "Hf", "r²SCAN+rVV10": -2.0, "HSE06": -2.0, "DD-RSH-CAM": -2.0}, {"member": "Ta", "r²SCAN+rVV10": -1.0, "HSE06": -1.0, "DD-RSH-CAM": -1.0}, {"member": "Re", "r²SCAN+rVV10": 1.0, "HSE06": 1.0, "DD-RSH-CAM": 1.0}, {"member": "Ir", "r²SCAN+rVV10": -1.0, "HSE06": -1.0, "DD-RSH-CAM": -1.0}, {"member": "Au", "r²SCAN+rVV10": -1.0, "HSE06": -1.0, "DD-RSH-CAM": -1.0}, {"member": "Pb", "r²SCAN+rVV10": -1.0, "HSE06": -2.0, "DD-RSH-CAM": -2.0}, {"member": "Bi", "r²SCAN+rVV10": -1.0, "HSE06": -1.0, "DD-RSH-CAM": -1.0}], "agreement": {"all methods": {"on_each_member's_sign": {"agree": 45, "disagree": 0, "too_close_to_tell": 4}, "on_each_pair's_order": {"agree": 404, "disagree": 0, "too_close_to_tell": 772}}, "DD-RSH-CAM against r²SCAN+rVV10": {"on_each_member's_sign": {"agree": 45, "disagree": 0, "too_close_to_tell": 4}, "on_each_pair's_order": {"agree": 424, "disagree": 0, "too_close_to_tell": 752}, "mean_difference": -0.224, "mean_absolute_difference_as_percent_of_the_mean_size": 20.0, "mean_absolute_difference_in_changes_between_members_as_percent_of_their_mean_size": 63.5}, "HSE06 against r²SCAN+rVV10": {"on_each_member's_sign": {"agree": 45, "disagree": 0, "too_close_to_tell": 3}, "on_each_pair's_order": {"agree": 409, "disagree": 0, "too_close_to_tell": 719}, "mean_difference": -0.229, "mean_absolute_difference_as_percent_of_the_mean_size": 20.0, "mean_absolute_difference_in_changes_between_members_as_percent_of_their_mean_size": 67.5}}}, {"quantity": "the distance from the guest to its nearest atom at that charge, in Å", "methods_and_checks": ["It is VASP's, in the first supercell, after a search in PBEsol, and wasn't checked against measurement. Each functional relaxes from the last one's structure, and stops once it's predicted to gain under 8 meV more (16 in r²SCAN, after its first step), so distances may be a few hundredths of an Å off its own minimum, or still the last one's."], "members": [{"member": "Li", "r²SCAN+rVV10": 2.45}, {"member": "Be", "r²SCAN+rVV10": 2.03}, {"member": "B", "r²SCAN+rVV10": 1.9}, {"member": "C", "r²SCAN+rVV10": 1.8}, {"member": "Na", "r²SCAN+rVV10": 2.54}, {"member": "Mg", "r²SCAN+rVV10": 2.48}, {"member": "Al", "r²SCAN+rVV10": 2.39}, {"member": "Si", "r²SCAN+rVV10": 2.31}, {"member": "P", "r²SCAN+rVV10": 2.26}, {"member": "K", "r²SCAN+rVV10": 2.65}, {"member": "Ca", "r²SCAN+rVV10": 2.56}, {"member": "Sc", "r²SCAN+rVV10": 2.47}, {"member": "Ti", "r²SCAN+rVV10": 2.4}, {"member": "V", "r²SCAN+rVV10": 2.34}, {"member": "Cr", "r²SCAN+rVV10": 2.32}, {"member": "Mn", "r²SCAN+rVV10": 2.29}, {"member": "Fe", "r²SCAN+rVV10": 2.27}, {"member": "Co", "note": "It was also given starting structures that our other runs suggested, which other members may have lacked.", "r²SCAN+rVV10": 2.4}, {"member": "Ni", "r²SCAN+rVV10": 2.19}, {"member": "Cu", "r²SCAN+rVV10": 2.29}, {"member": "Zn", "r²SCAN+rVV10": 2.47}, {"member": "Ga", "r²SCAN+rVV10": 2.42}, {"member": "Ge", "r²SCAN+rVV10": 2.4}, {"member": "As", "r²SCAN+rVV10": 2.39}, {"member": "Sr", "r²SCAN+rVV10": 2.65}, {"member": "Y", "r²SCAN+rVV10": 2.56}, {"member": "Zr", "r²SCAN+rVV10": 2.49}, {"member": "Nb", "r²SCAN+rVV10": 2.44}, {"member": "Mo", "r²SCAN+rVV10": 2.4}, {"member": "Ru", "r²SCAN+rVV10": 2.32}, {"member": "Rh", "r²SCAN+rVV10": 2.29}, {"member": "Pd", "r²SCAN+rVV10": 2.31}, {"member": "Ag", "r²SCAN+rVV10": 2.43}, {"member": "Cd", "r²SCAN+rVV10": 2.58}, {"member": "In", "r²SCAN+rVV10": 2.54}, {"member": "Sn", "r²SCAN+rVV10": 2.5}, {"member": "Sb", "r²SCAN+rVV10": 2.49}, {"member": "Ba", "r²SCAN+rVV10": 2.66}, {"member": "La", "r²SCAN+rVV10": 2.67}, {"member": "Ce", "r²SCAN+rVV10": 2.6}, {"member": "Gd", "note": "Its 4f electrons are held in the core.", "r²SCAN+rVV10": 2.58}, {"member": "Er", "note": "Its 4f electrons are held in the core.", "r²SCAN+rVV10": 2.55}, {"member": "Hf", "r²SCAN+rVV10": 2.47}, {"member": "Ta", "r²SCAN+rVV10": 2.43}, {"member": "Re", "r²SCAN+rVV10": 2.38}, {"member": "Ir", "r²SCAN+rVV10": 2.3}, {"member": "Au", "r²SCAN+rVV10": 2.37}, {"member": "Pb", "r²SCAN+rVV10": 2.57}, {"member": "Bi", "r²SCAN+rVV10": 2.63}]}]}